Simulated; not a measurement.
{"property": "XPS core-level shifts at a defect", "host": "rock-salt MgO", "formula": "MgO", "space_group": "Fm-3m", "defect": "Cl on a site of O", "symbol": "Cl_O(+1)", "charge": 1, "series": ["Core-level shifts of the host's atoms around a guest on a site of O in rock-salt MgO"], "method": "Every value is calculated by DFT, and not measured, in the plane-wave PAW program VASP 6.6.1. The cell has 160 sites, on a lattice from r²SCAN in our DFT code, with one mean-value k-point, a cutoff of 410 eV and the PAW files Cl_GW, Mg_GW and O. The start is the lowest state of this charge in an earlier search of many sites, shapes and spins, in r²SCAN and HSE06. Its relaxation is in the meta-GGA r²SCAN, as a closed shell. That state's bonds, charges and core levels are used to choose at most three atoms, within 5.5 Å of the defect. On that structure, r²SCAN, the screened hybrid HSE06 and the GGA PBEsol give each one's binding energy as the difference of two total energies (ΔSCF), without and with a whole core hole. Its electron leaves the cell, the valence electrons relax, and the atoms and the other core electrons are held. The hole has no spin, and there is no spin–orbit coupling. Such an energy holds a constant of the PAW file, so only its shift is given, from a reference in the same supercell. Our own code aligns each cell with the perfect one by its far atoms' core levels, and takes out the potential of a charged defect's images, as Kumagai and Oba's point charges (Phys. Rev. B 89, 195205) in the crystal's calculated static permittivity. Bader charges are from critic2, with the smooth valence density summed in the whole density's basins, so they can differ from all-electron ones. The warm-ups start from neutral atoms' density, which in a charged cell draws a harmless warning from VASP's mixer (BRMIX).", "definitions": "A positive shift is to a higher binding energy. It's that between two peaks of one sample, with one Fermi level, in the limit of few defects. A defect that moves the Fermi level also moves all the peaks together, which isn't counted. A charged defect's own potential is counted, with no screening by free carriers or by a nearby defect of the other sign. The initial-state part is from the Kohn–Sham core level in the ground state, and the screening part is the rest, which is negative where the electrons screen the hole better than at the reference. The final state is the one that an SCF with a closed shell reached, and there are no satellites, widths or intensities. Few atoms lie beside a dilute defect, so a shift doesn't show that its peak could be seen. A small v is a vacancy.", "lab_check": "This method missed its lab check, whose mark was a mean miss of 25%. On 36 shifts of a host's atom with one or two known bonds changed, r²SCAN's mean miss was 0.63 eV, or 56% of the measured shifts' mean size (59% in HSE06 and 52% in PBEsol). Of the 34 that were measured at 0.3 eV or more, it gave 33 the right sign and 1 almost no shift, but it gave the smaller shift of Si–H in silicon the wrong sign. All are lines of O, C, Si, Ge or As, so no metal's line was checked, and none was measured at a lone defect in a bulk crystal. They are of the same bond at a surface, at an interface or in a film, where its strain, screening and charge differ. Our shift was too large in 13 of the 14 where our defect was charged (mostly O–H), and too small in 15 of the 22 where it was neutral. On 6 shifts between two forms of a guest, mostly in heavily doped or implanted samples, r²SCAN's mean miss was 2.55 eV (89%), with every sign right. Most of that miss is from two shifts in SiO₂ between forms of opposite charge, which it made about 2.5 times too large.", "known_error": "In our tests in r²SCAN, a cell about twice as large moved 35 shifts at 16 charged defects by a mean 0.02 eV (1.5% of their mean size) and at most 0.08, and 12 shifts at 6 neutral ones by a mean 0.04 eV (6%) and at most 0.15, at a deep defect in silicon. A cutoff of 600 eV with harder PAW files for the light elements moved 20 shifts by a mean 0.01 eV (0.7%). Like atoms' core levels in the perfect cells differ by up to 0.04 eV, and mostly by under 0.01, so a shift of under 0.1 eV means little. Searching 47 defects again, with three times the random moves, found a state that was over 0.1 eV lower at 5 of their 154 stable charges (3%), all in oxides.", "notes": ["A list of an atom's neighbours stops at twelve or fourteen, and may skip mere contacts, so more atoms can lie within its range of lengths.", "Cl's own line isn't given, as this defect is the reference for Cl's other forms in this crystal.", "In our test on one pair of gas molecules, the frozen core of this PAW file for Mg made the Mg 2p shift 13% larger than all-electron ΔSCF's in PySCF."], "lines": [{"line": "Mg 2p", "atom": "Mg5", "which": "the Mg whose bonds the defect changes most, or one of several such, which is on or near a site of its own, 2.3 Å from the nearest part of the defect", "neighbours_in_r²SCAN": "5 O at 1.94 to 2.12 Å and 1 Cl at 2.32 Å", "Bader_charge_in_r²SCAN_e": 1.66, "against": "the line of Mg in the perfect crystal", "shift_eV": {"r²SCAN": 0.67, "HSE06": 0.66, "PBEsol": 0.64}, "agreement_between_methods": "The three methods agree on the sign. They span 0.03 eV, or 5% of their mean size.", "parts_in_r²SCAN_eV": {"initial_state": 0.75, "screening": -0.08}, "alignment_and_images_included_in_r²SCAN_eV": 0.45, "reference_sites_in_r²SCAN": [{"neighbours": "6 O at 2.10 Å", "Bader_charge_e": 1.67}]}, {"line": "O 1s", "atom": "O18", "which": "of the O at and around the defect, the one with the largest initial-state shift, which is on or near a site of its own, 4.3 Å from the nearest part of the defect", "neighbours_in_r²SCAN": "6 Mg at 1.94 to 2.13 Å", "Bader_charge_in_r²SCAN_e": -1.66, "against": "the line of O in the perfect crystal", "shift_eV": {"r²SCAN": 0.53, "HSE06": 0.53, "PBEsol": 0.52}, "agreement_between_methods": "The three methods agree on the sign. They span 0.01 eV, or 2% of their mean size.", "parts_in_r²SCAN_eV": {"initial_state": 0.48, "screening": 0.05}, "alignment_and_images_included_in_r²SCAN_eV": 0.42, "reference_sites_in_r²SCAN": [{"neighbours": "6 Mg at 2.10 Å", "Bader_charge_e": -1.67}]}], "structure_in_r²SCAN": {"shape": "One Cl lies on a 6-fold site of O, with 6 Mg at 2.32 Å and 6 O at 2.98 Å.", "largest_force_eV_per_Å": 0.01, "triplet_above_the_closed_shell_at_this_structure_and_k_point_eV": 6.2, "nearest_and_most_shifted_atoms": {"columns": "atom, x, y and z (Å from the defect's middle), Bader charge (e), and initial-state shift (eV; Mg 2p and O 1s) from its own site in the perfect crystal, or for one of the defect's own atoms from its reference", "rows": ["Cl1 0.000 0.000 0.000 -0.91 –", "Mg2 2.320 0.000 0.002 +1.66 +0.75", "Mg3 -0.002 0.000 2.321 +1.66 +0.75", "Mg4 -2.321 0.000 -0.002 +1.66 +0.75", "Mg5 0.001 0.000 -2.321 +1.66 +0.75", "Mg6 -0.001 2.321 0.000 +1.66 +0.75", "Mg7 -0.001 -2.321 0.000 +1.66 +0.75", "O8 2.105 0.000 2.107 -1.66 +0.47", "O9 2.107 0.000 -2.106 -1.66 +0.47", "O10 -2.108 0.000 2.106 -1.66 +0.47", "O11 -2.106 0.000 -2.107 -1.66 +0.47", "O12 -0.001 2.108 2.107 -1.66 +0.47", "O13 -0.001 -2.108 2.107 -1.66 +0.47", "O14 2.107 2.108 0.001 -1.66 +0.47", "O15 2.107 -2.108 0.001 -1.66 +0.47", "O16 0.000 2.108 -2.107 -1.66 +0.47", "O17 -0.003 0.000 4.261 -1.66 +0.48", "O18 0.003 0.000 -4.261 -1.66 +0.48"]}, "primitive_cell_Å": ["2.1019 -2.1019 0.0000", "-2.1019 0.0000 -2.1019", "2.1019 2.1019 0.0000"], "supercell_matrix": [[1, 4, 5], [-1, -2, 3], [3, -2, -1]], "nearest_image_Å": 12.6}, "run_times": ["r²SCAN relaxation in VASP, with core levels and a triplet's single point (160 atoms): 357 s on 16 vCPUs (AMD EPYC).", "r²SCAN relaxation of the perfect cell in VASP, with core levels and Bader charges (160 atoms): 262 s on 16 vCPUs (AMD EPYC).", "r²SCAN single point in VASP, and its Bader charges in critic2, 2 runs (160 atoms): 300 to 383 s each on 16 vCPUs (AMD EPYC).", "r²SCAN single points without a core hole and with each, in VASP, from a semilocal warm-up, 3 runs (160 atoms): 244 to 510 s each on 16 vCPUs (AMD EPYC).", "HSE06 single point without a core hole, in VASP, from a semilocal warm-up, 2 runs (160 atoms): 462 to 620 s each on 16 vCPUs (AMD EPYC).", "HSE06 single point with a core hole, in VASP, from a semilocal warm-up, 4 runs (160 atoms): 546 to 841 s each on 16 vCPUs (AMD EPYC).", "PBEsol single points without a core hole and with each, in VASP, from a semilocal warm-up, 3 runs (160 atoms): 115 to 172 s each on 16 vCPUs (AMD EPYC, Intel Xeon).", "PBEsol single point without a core hole, in VASP, from a semilocal warm-up (160 atoms): 59 s on 16 vCPUs (AMD EPYC)."]}